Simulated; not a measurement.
{"formula": "AgMg2AlSe4", "space_group": "I-42m", "property": "point defect", "of": {"defect": "Be on Al's site"}, "method": {"name": "HSE06 supercell at one k-point, with the atoms held where r²SCAN+rVV10 left them after a search in PBEsol, and corrected for its size", "program": "VASP 6.6.1, with our DFT code for the band gap and the permittivities, and pydefect 0.10.1 for the correction", "known_error": "Only two deep acceptors' levels were checked, which were 0.06 and 0.13 eV deeper than measured; it binds localised holes less deeply than our study in r²SCAN, by up to 2 eV in the widest gaps."}, "notes": ["Charges from +3 to −1 were calculated, in a supercell of 48 atoms whose images lie 11.0 Å apart. There, at one mean-value k-point, away from Γ, VASP relaxed 15 defect structures with PBEsol, and then, with r²SCAN+rVV10, the best at each charge that the defect held. A relaxation stops, often at its first step in the second functional, once it is predicted to gain under 4 meV more in the first or 8 meV in the second, and that gain is counted. One that runs out of steps may have up to 50 meV left. The size correction (after Kumagai and Oba) uses a static permittivity of 7.2 to 7.4 by axis.", "The remaining notes are on the crystal's structure and ground state.", "r²SCAN+rVV10 puts Cu's and Ag's filled d levels too high, so such a compound's gap is typically 0.6 to 1.1 eV too narrow, and can close."], "caution": "Some of these results are doubtful; see the notes after them.", "values": {"stable_charges": null, "transition_levels": null}, "structure": {"cell": {"a": 5.972, "c": 11.287}, "sites": [["Ag", "2a", 0, 0, 0], ["Mg", "4d", 0, 0.5, 0.25], ["Al", "2b", 0, 0, 0.5], ["Se", "8i", 0.2305, 0.2305, 0.3775]], "relaxed_in": "r²SCAN+rVV10", "starting_structure": "a calculated one from the Alexandria database"}, "ground_state": {"method": "r²SCAN+rVV10", "program": "our DFT code", "energy_above_hull_meV_per_atom": 10, "magnetic_order": "none"}, "notes_on_the_results": {"notes": ["VASP then ran HSE06 on three of the defect's structures and on the perfect cell, with the atoms held. Those are the states that were stable in r²SCAN or might become so, and the hybrid hasn't tested any other charge. The valence-band top is the perfect cell's highest level, moved by r²SCAN's step from its k-point to the true top, and the gap of 2.9 eV is HSE06's by our DFT code.", "Its levels in HSE06 aren't settled, since not every run finished soundly.", "Counting from the valence-band top, the study from r²SCAN+rVV10's energies, in the same gap, has (0/−1) at 0.74 eV. That study's energy at a charge of 0 isn't plain r²SCAN's, whose self-interaction tends to spread a carrier. The trapped hole's energy is taken from its orbital, as calculated in the same structure without that carrier.", "These further numbers aren't settled. By HSE06's own states, at 0 and −1, (0/−1) lies 0.47 eV above the valence-band top."]}, "run_times": {"this_property": ["Our DFT code, r²SCAN single point, 2 runs (8 atoms): 6 s (75 k-points) and 15 s (200 k-points) on 4 vCPUs (Intel Xeon).", "Our DFT code, r²SCAN single point with band energies, 3 runs (8 atoms): from 6 s (75 k-points, bands at 10 k-points) to 13 s (75 k-points, bands at 50 k-points) on 4 vCPUs (Intel Xeon), summing to 28 s.", "Our DFT code, HSE06 single point with band energies (8 atoms, 75 k-points, bands at 1 k-point): 47 s on 16 vCPUs (AMD EPYC).", "Our DFT code, r²SCAN DFPT Γ-point phonons, permittivity and Born charges with their ground state (8 atoms, 75 k-points, further k-points of its own for the field's response): 67 s on 4 vCPUs (Intel Xeon 6975P-C).", "pydefect, finite-size charge corrections, 20 runs: 2 to 4 s each on 4 vCPUs (AMD EPYC), summing to 59 s.", "Its runs, timed or not, include those on the perfect crystal, and the semilocal search for the defect's structures."]}}